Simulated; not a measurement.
{"material": "amorphous Ge₂₀Se₇₁S₉", "family": "selector and phase-change alloys", "design": {"base": "Se", "second": "Ge", "second_percent": 20, "third": "S", "third_percent": 9, "fourth": null, "fourth_percent": 0}, "nominal_atomic_percent": {"Ge": 20.0, "S": 9.0, "Se": 71.0}, "method": "One cell of this glass, which learned potentials quenched from the melt and DFT then relaxed. One cell's values scatter about the glass's. The melts were cooled under a load, which was chosen to bring six trial glasses near their measured densities. So fast a quench leaves more disorder than a real glass has, and the composition may really crystallise or unmix. VASP then calculated the cells in r²SCAN+rVV10 at one k-point, without spin. A cell counts as relaxed if no force is over 0.15 eV/Å. A learned potential proposes how the ions follow a strain or a field, and directions in which it slides are pinned. That can leave one cell's modulus a fifth too high. The moduli are Voigt's averages, an upper bound. Neighbours are counted within 0.4 Å of the sum of their covalent radii but not across four-membered rings, and their means are over the atoms. The mean bond length averages each kind of bond's median. The formation energy is from the elements' crystals and molecules, whose runs had their own cutoff and k-meshes, with no correction. The electrons' responses are plain r²SCAN's. The spectrum is of independent electrons on a finer mesh, with the empty bands raised by HSE06's shift. Tauc's line is fitted where α is 100,000 to 400,000 per cm. The index is at 1550 nm, from that spectrum alone. The index leaves out the defects' absorption, below the Tauc gap or under 0.25 eV in r²SCAN. A nearly gapless cell's index can be a fifth from the others'.", "check_against_measurements": {"summary": "Against measurements on chalcogenide films and glasses, this method's mean error, and its root-mean-square error in a change, were: density 3% low and 4% (32 cases, and 1 with no value); Young's modulus 14% low and 20% (32 cases); index 7% high and 11% (18 cases); dielectric constant κ 4% high and 24% (8 cases, and 2 with no value); Tauc gap 22% low and 29% (27 cases). Over amorphous materials of all sorts, they were 1% high and 2% for 50 bond lengths, and 1% high and 13% for 53 coordination numbers. Between like materials the Tauc gap did no better than predicting no change. There were too few cases to judge dielectric constant κ. No formation energy or thermal conductivity was compared.", "properties": {"density": {"bar": "met", "least_change_taken_as_resolved": "10%"}, "Young's modulus": {"bar": "missed, with an error in a change of 20%, against a bar of 13% and 44% for predicting no change", "least_change_taken_as_resolved": "22%"}, "refractive index": {"bar": "missed, with an error in a change of 11%, against a bar of 3.5% and 22% for predicting no change", "least_change_taken_as_resolved": "13%"}, "mean bond length": {"bar": "missed, with an error in a change of 2.7% among films, against a bar of 2% and 22% for predicting no change", "least_change_taken_as_resolved": "4%"}, "mean coordination number": {"bar": "missed, with an error in a change of 13% (15% among films), against a bar of 10% and 69% for predicting no change", "least_change_taken_as_resolved": "17%"}}, "failed": {"Tauc gap, between like materials": "an error in a change of 29%, against a bar of 9% and 24% for predicting no change"}}, "atoms_in_the_cell": {"Ge": 20, "S": 9, "Se": 71}, "density_g_per_cm3": 4.005, "youngs_modulus_gpa": 13.06, "mean_coordination": 2.4, "mean_bond_length_angstrom": 2.351, "formation_energy_ev_per_atom": -0.103, "static_dielectric_constant": 7.558, "refractive_index": 2.427, "tauc_gap_ev": 1.831, "bulk_modulus_gpa": 9.764, "shear_modulus_gpa": 5.113, "electronic_dielectric_constant": 5.928, "hse06_gap_between_levels_at_gamma_ev": 1.988, "failures": [], "structure_from_the_learned_potential": {"cubic_cell_side_angstrom": 14.64, "positions_angstrom": {"Ge": [[1.357, 6.684, 2.365], [5.481, 10.803, 11.189], [6.859, 5.794, 5.045], [9.945, 11.932, 1.229], [12.522, 8.564, 8.863], [3.122, 12.571, 4.773], [13.498, 7.783, 11.6], [3.184, 0.899, 4.289], [0.315, 4.489, 14.483], [4.784, 5.964, 7.13], [3.905, 7.142, 3.878], [13.134, 4.781, 3.117], [6.472, 11.863, 14.555], [10.944, 8.357, 5.949], [11.528, 1.029, 9.715], [1.779, 1.597, 13.083], [10.215, 6.157, 4.106], [7.201, 5.132, 12.363], [3.134, 14.477, 11.058], [7.783, 0.208, 2.09]], "S": [[5.708, 1.849, 9.722], [2.28, 3.656, 13.791], [0.518, 6.653, 0.302], [1.62, 1.468, 10.828], [4.007, 14.275, 5.926], [11.514, 6.197, 5.935], [9.393, 8.248, 4.351], [3.912, 11.399, 9.677], [13.046, 9.772, 10.654]], "Se": [[7.042, 6.721, 7.226], [4.721, 10.891, 4.204], [1.891, 2.752, 5.146], [4.87, 1.968, 2.915], [10.286, 8.931, 8.146], [8.604, 4.458, 4.233], [2.192, 12.303, 10.728], [13.554, 11.315, 2.113], [14.365, 3.253, 1.765], [9.516, 13.504, 2.987], [6.883, 9.831, 9.52], [11.536, 1.604, 3.742], [12.474, 3.381, 4.927], [8.519, 7.918, 11.855], [13.334, 0.16, 3.363], [14.071, 8.796, 7.07], [11.456, 12.257, 9.089], [1.347, 11.815, 14.264], [5.848, 3.724, 13.726], [13.633, 4.338, 12.524], [7.6, 11.839, 8.412], [3.712, 0.257, 13.32], [11.456, 10.34, 2.227], [3.268, 7.506, 6.148], [10.789, 13.263, 14.119], [6.743, 12.041, 4.586], [6.521, 12.65, 12.295], [12.911, 6.401, 9.754], [2.129, 13.835, 3.002], [11.275, 11.465, 12.652], [8.567, 6.477, 13.774], [1.215, 7.811, 12.064], [1.518, 11.288, 5.946], [14.354, 6.577, 4.043], [6.848, 1.315, 3.99], [8.206, 10.432, 0.656], [14.499, 10.156, 0.227], [11.247, 5.724, 2.026], [4.015, 5.167, 9.244], [9.864, 11.751, 10.831], [12.919, 13.757, 10.066], [8.912, 2.333, 7.701], [5.864, 13.692, 1.285], [8.487, 1.912, 11.384], [1.765, 5.804, 9.081], [4.99, 14.372, 9.558], [6.202, 7.423, 3.427], [8.233, 4.073, 10.525], [14.501, 0.653, 14.144], [9.916, 0.216, 8.146], [8.822, 1.822, 0.627], [2.529, 8.712, 2.721], [1.54, 2.116, 7.368], [7.999, 10.999, 6.244], [3.093, 5.166, 2.802], [14.628, 12.976, 6.52], [4.486, 10.582, 0.079], [5.079, 4.295, 5.459], [11.963, 7.541, 13.394], [14.014, 1.28, 7.374], [10.758, 1.765, 11.859], [7.4, 3.659, 0.859], [6.6, 2.021, 7.697], [12.74, 9.77, 5.384], [4.95, 9.176, 12.874], [12.787, 2.796, 8.757], [6.447, 7.022, 11.037], [1.788, 8.03, 9.811], [12.924, 13.044, 4.89], [11.548, 5.204, 13.135], [14.634, 13.269, 12.984]]}}, "structure_relaxed_by_dft": {"cubic_cell_side_angstrom": 14.497, "positions_angstrom": {"Ge": [[1.285, 6.639, 2.376], [5.387, 10.646, 11.119], [6.805, 5.813, 4.939], [9.897, 11.794, 1.271], [12.464, 8.52, 8.801], [3.079, 12.509, 4.758], [13.449, 7.706, 11.52], [3.1, 0.978, 4.186], [0.258, 4.417, 14.379], [4.751, 5.896, 7.068], [3.85, 7.152, 3.835], [12.953, 4.722, 3.118], [6.409, 11.638, 14.469], [10.853, 8.35, 5.913], [11.405, 1.018, 9.605], [1.753, 1.598, 12.971], [10.119, 6.205, 4.019], [7.159, 5.062, 12.128], [3.074, 14.279, 10.922], [7.667, 0.178, 2.033]], "S": [[5.567, 1.794, 9.527], [2.276, 3.63, 13.777], [0.28, 6.591, 0.38], [1.615, 1.485, 10.707], [4.013, 14.254, 5.811], [11.351, 6.162, 5.896], [9.272, 8.291, 4.32], [3.829, 11.231, 9.568], [13.123, 9.72, 10.565]], "Se": [[7.025, 6.652, 7.157], [4.641, 10.772, 4.263], [1.87, 2.848, 5.102], [4.759, 2.022, 2.746], [10.216, 8.914, 8.133], [8.517, 4.493, 4.034], [2.079, 12.137, 10.568], [13.513, 11.205, 2.062], [14.135, 3.15, 1.785], [9.405, 13.378, 3.002], [6.825, 9.775, 9.397], [11.299, 1.563, 3.785], [12.155, 3.409, 4.935], [8.518, 7.871, 11.67], [13.158, 0.193, 3.407], [13.99, 8.64, 6.988], [11.399, 12.099, 9.056], [1.431, 11.72, 14.12], [5.771, 3.717, 13.518], [13.511, 4.255, 12.378], [7.549, 11.822, 8.376], [3.637, 0.186, 13.213], [11.419, 10.233, 2.311], [3.204, 7.439, 6.124], [10.78, 13.13, 14.046], [6.694, 11.893, 4.515], [6.363, 12.514, 12.235], [12.854, 6.342, 9.663], [2.031, 13.698, 2.97], [11.312, 11.31, 12.62], [8.547, 6.365, 13.564], [1.283, 7.648, 12.1], [1.543, 11.236, 6.023], [14.272, 6.377, 4.16], [6.743, 1.428, 3.845], [8.221, 10.252, 0.64], [14.409, 10.047, 0.153], [11.203, 5.832, 1.951], [3.98, 5.026, 9.142], [9.847, 11.545, 10.827], [12.867, 13.651, 9.955], [8.806, 2.235, 7.482], [5.756, 13.442, 1.368], [8.304, 1.799, 11.149], [1.758, 5.785, 9.04], [4.941, 14.121, 9.444], [6.139, 7.503, 3.373], [8.14, 3.965, 10.282], [14.297, 0.646, 13.996], [9.851, 0.144, 7.997], [8.694, 1.705, 0.479], [2.391, 8.708, 2.747], [1.504, 2.114, 7.3], [7.923, 10.904, 6.232], [3.118, 5.191, 2.662], [14.458, 12.879, 6.578], [4.485, 10.293, 0.195], [5.036, 4.296, 5.327], [11.807, 7.489, 13.226], [13.804, 1.33, 7.238], [10.563, 1.664, 11.748], [7.358, 3.622, 0.755], [6.506, 1.848, 7.509], [12.697, 9.709, 5.335], [4.975, 8.953, 12.782], [12.573, 2.848, 8.615], [6.429, 6.988, 10.835], [1.917, 7.977, 9.862], [12.786, 12.896, 4.896], [11.398, 5.136, 12.973], [0.004, 13.126, 12.846]]}}, "run_times": ["melt and quench on a learned NEP in LAMMPS, and an anneal on PET-MAD-S 1.6, 6 runs (100 atoms): 1,086 to 1,399 s each on 4 vCPUs (AMD EPYC).", "r²SCAN+rVV10 relaxation in VASP, 6 runs (100 atoms): 404 to 1,556 s each on 16 vCPUs (AMD EPYC).", "r²SCAN response to a field in VASP, 4 runs (100 atoms): 1,116 to 2,607 s each on 16 vCPUs (AMD EPYC, Intel Xeon).", "r²SCAN+rVV10 force constants in VASP, 4 runs (100 atoms): 572 to 783 s each on 16 vCPUs (AMD EPYC, Intel Xeon).", "r²SCAN+rVV10 elastic constants in VASP, 6 runs (100 atoms): 791 to 1,414 s each on 16 vCPUs (AMD EPYC, Intel Xeon).", "HSE06 levels in VASP, 4 runs (100 atoms): 159 to 232 s each on 16 vCPUs (AMD EPYC, Intel Xeon).", "r²SCAN optical spectrum in VASP, 4 runs (100 atoms): 421 to 996 s each on 16 vCPUs (AMD EPYC, Intel Xeon)."]}